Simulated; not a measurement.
{"material": "amorphous Ca₀.₇Be₀.₃O₁ on GaN", "family": "amorphous insulators on GaN and silicon carbide", "design": {"channel": "GaN", "host": "Ca", "guest": "Be", "share": 0.3, "nitrogen": 0}, "what": "one cell of amorphous Ca₀.₇Be₀.₃O₁", "formula": "Be18Ca42O60", "method": "Quenched from the melt with the learned potential PET-MAD, which also gave the vibrations, and relaxed with its cell in r²SCAN (our DFT code). The gap with vibrations is from one snapshot, so its difference from the gap at rest is noisy. A gap is at Γ. It passes over one filled level for every 20 anions, and up to as many empty ones that are spread over fewer than ten atoms. The optical permittivity is from r²SCAN in VASP.", "check_against_measurements": {"summary": "Barriers for holes were compared with 18 photoemission values from three groups, mostly of simple oxides on GaN. A change of insulator within one group's values was 0.63 eV off, against 1.03 eV for predicting no change, but among the metal oxides alone it was hardly better than predicting no change. Barriers for electrons failed the same check (1.6 eV off, no better than no change), and oxynitrides, the interface's own dipole and the other properties are unchecked.", "properties": {"barrier for holes": {"bar": "missed, with an error in a change of 0.63 eV, where 0.5 was allowed and predicting no change gives 1.03", "least_change_taken_as_resolved": "0.65 eV"}}, "failed": {"barrier for electrons": "an error in a change of 1.63 eV, against a bar of 0.50 and 1.60 for predicting no change"}}, "known_limit": "Against 12 measured cases on GaN and SiC, ten of this method's conduction edges were within about 0.8 eV, as often high as low. MgO's was about 3 eV too low, and that of an oxide of Al and Ti 1.5 eV too high. So a change in the barrier for electrons between insulators was no better than predicting none.", "caveats": ["By our own rule, a cell is partly crystallised if its cations' strongest Bragg peak is over half a perfect crystal's. Glassy ones have 0.15 to 0.4 of it, and some lie between.", "The hybrid's gaps of these glasses can miss those of real films by about 2 eV either way. Silica's is 9.9 eV against a measured 8.9 (Afanas'ev and Stesmans, 2000), and MgO's barriers on GaN are 2.3 eV for holes and 0.1 for electrons, against a measured 1.2 and 2.8 (Supardan and colleagues, 2019)."], "quench_ps": 13.8, "partly_crystallised": false, "density_g_cm3": 2.697, "optical_permittivity_zz": 3.014, "gap_ev": {"r2scan": 3.287, "hse06": 4.255, "dielectric_dependent_pbe0": 5.697, "dielectric_dependent_pbe0_with_vibrations": 5.484}, "cations": {"Be": {"anions_around": 3.556, "median_bond_angstrom": 1.615}, "Ca": {"anions_around": 5.333, "median_bond_angstrom": 2.342}}, "largest_force_left_ev_angstrom": 0.03, "structure_from_learned_potential": {"lattice_angstrom": [[11.988, 0.0, 0.0], [0.0, 11.988, 0.0], [0.0, 0.0, 11.988]], "sites_fractional": [["O", 0.5637, 0.974, 0.7296], ["O", 0.2274, 0.8268, 0.3192], ["O", 0.3023, 0.6553, 0.1366], ["O", 0.6759, 0.8141, 0.9116], ["O", 0.2402, 0.6433, 0.5534], ["O", 0.9637, 0.7263, 0.574], ["O", 0.0964, 0.2653, 0.9405], ["Ca", 0.0012, 0.3145, 0.7323], ["Ca", 0.808, 0.3321, 0.1104], ["Ca", 0.6275, 0.6109, 0.9444], ["O", 0.3407, 0.8825, 0.9449], ["O", 0.8916, 0.2528, 0.5113], ["O", 0.8716, 0.4859, 0.5562], ["O", 0.7285, 0.9914, 0.4029], ["Ca", 0.9369, 0.0317, 0.2285], ["O", 0.0542, 0.8304, 0.0946], ["Ca", 0.5785, 0.7984, 0.4595], ["Ca", 0.9088, 0.7694, 0.2433], ["Ca", 0.9769, 0.0912, 0.9262], ["Ca", 0.0317, 0.7833, 0.903], ["O", 0.9888, 0.3968, 0.0995], ["Ca", 0.4627, 0.0041, 0.8782], ["Ca", 0.791, 0.655, 0.5263], ["Be", 0.787, 0.2306, 0.6065], ["Ca", 0.803, 0.4869, 0.7603], ["Ca", 0.9431, 0.4859, 0.2771], ["Be", 0.2455, 0.9082, 0.8558], ["Ca", 0.4145, 0.5255, 0.0896], ["O", 0.6676, 0.2288, 0.5328], ["Be", 0.0283, 0.5422, 0.8167], ["Be", 0.1016, 0.9458, 0.0572], ["Be", 0.315, 0.7488, 0.5757], ["Ca", 0.2022, 0.4306, 0.9344], ["O", 0.932, 0.6381, 0.7848], ["Ca", 0.116, 0.2494, 0.1212], ["Ca", 0.6525, 0.0428, 0.5799], ["Be", 0.5788, 0.5616, 0.6326], ["O", 0.7422, 0.4653, 0.967], ["O", 0.6345, 0.5916, 0.7454], ["O", 0.1923, 0.7978, 0.8004], ["Ca", 0.4096, 0.7814, 0.2177], ["O", 0.0235, 0.3771, 0.4228], ["Be", 0.5975, 0.0102, 0.3569], ["O", 0.0288, 0.1249, 0.7455], ["O", 0.8041, 0.3091, 0.7106], ["Be", 0.679, 0.94, 0.9479], ["Ca", 0.8594, 0.8942, 0.5053], ["O", 0.7155, 0.8264, 0.6079], ["O", 0.3406, 0.5644, 0.8864], ["Ca", 0.1168, 0.943, 0.6908], ["Ca", 0.7565, 0.2043, 0.363], ["O", 0.4107, 0.7405, 0.4018], ["Be", 0.9479, 0.7374, 0.7012], ["Be", 0.0003, 0.2478, 0.4318], ["O", 0.5839, 0.9792, 0.028], ["O", 0.6114, 0.6024, 0.5078], ["O", 0.5818, 0.8961, 0.2796], ["Ca", 0.4093, 0.5626, 0.4797], ["Ca", 0.4573, 0.0608, 0.1771], ["O", 0.8147, 0.0918, 0.6643], ["Ca", 0.4757, 0.1921, 0.4143], ["Be", 0.9067, 0.3826, 0.4952], ["Ca", 0.0576, 0.5486, 0.5386], ["O", 0.953, 0.8575, 0.7509], ["O", 0.4478, 0.3924, 0.385], ["O", 0.5629, 0.6521, 0.1288], ["Ca", 0.1478, 0.7063, 0.2063], ["Ca", 0.4019, 0.9523, 0.6199], ["Be", 0.309, 0.8164, 0.4125], ["Ca", 0.9183, 0.5526, 0.0072], ["O", 0.0324, 0.6415, 0.3414], ["O", 0.2887, 0.002, 0.7638], ["O", 0.8408, 0.1805, 0.2039], ["Ca", 0.6484, 0.8198, 0.1142], ["Ca", 0.2323, 0.6247, 0.7416], ["O", 0.5267, 0.4411, 0.9653], ["O", 0.0472, 0.143, 0.3761], ["Be", 0.7237, 0.8927, 0.3076], ["O", 0.5084, 0.0095, 0.4652], ["Ca", 0.2057, 0.0139, 0.2771], ["O", 0.8449, 0.6146, 0.1668], ["O", 0.0874, 0.0579, 0.1228], ["Ca", 0.0999, 0.7811, 0.4543], ["Ca", 0.4259, 0.2736, 0.0094], ["O", 0.4255, 0.7581, 0.6385], ["O", 0.7909, 0.9135, 0.1929], ["Ca", 0.2674, 0.7118, 0.9658], ["O", 0.1025, 0.4903, 0.7161], ["Ca", 0.5814, 0.7793, 0.7359], ["O", 0.2893, 0.3685, 0.1117], ["O", 0.3317, 0.1608, 0.2948], ["Be", 0.3207, 0.9731, 0.0353], ["O", 0.3248, 0.9387, 0.1559], ["Ca", 0.4445, 0.4398, 0.7956], ["Ca", 0.6228, 0.4075, 0.4759], ["O", 0.7777, 0.0212, 0.926], ["O", 0.356, 0.0979, 0.0066], ["O", 0.3346, 0.3043, 0.8555], ["O", 0.9979, 0.0171, 0.5604], ["O", 0.2623, 0.8615, 0.529], ["O", 0.9634, 0.4335, 0.8701], ["Ca", 0.2271, 0.1522, 0.86], ["Be", 0.9794, 0.3338, 0.9612], ["Ca", 0.7837, 0.9209, 0.7643], ["Be", 0.9445, 0.0872, 0.6553], ["O", 0.0025, 0.9247, 0.3691], ["Be", 0.0219, 0.0334, 0.4385], ["O", 0.6413, 0.26, 0.0096], ["O", 0.1326, 0.9654, 0.9305], ["Ca", 0.2997, 0.339, 0.2945], ["O", 0.0986, 0.6026, 0.9241], ["O", 0.883, 0.245, 0.9591], ["Ca", 0.6895, 0.5875, 0.2604], ["Ca", 0.746, 0.2, 0.849], ["Be", 0.6392, 0.3861, 0.9793], ["O", 0.7569, 0.4163, 0.3201], ["O", 0.4938, 0.4683, 0.6202], ["Ca", 0.709, 0.0958, 0.1077], ["O", 0.5944, 0.1276, 0.2855], ["O", 0.7552, 0.7657, 0.3625]]}, "structure_after_r2scan": {"lattice_angstrom": [[11.819, -0.277, -0.301], [-0.277, 11.822, 0.126], [-0.301, 0.126, 12.38]], "sites_fractional": [["O", 0.5779, 0.9754, 0.7453], ["O", 0.2883, 0.8828, 0.3224], ["O", 0.3063, 0.6767, 0.1378], ["O", 0.6987, 0.7968, 0.9288], ["O", 0.243, 0.6345, 0.5475], ["O", 0.9782, 0.7195, 0.5567], ["O", 0.1049, 0.2738, 0.9271], ["Ca", 0.9456, 0.3111, 0.6938], ["Ca", 0.8299, 0.2966, 0.0686], ["Ca", 0.676, 0.6065, 0.0002], ["O", 0.3498, 0.9005, 0.9485], ["O", 0.8647, 0.2609, 0.5045], ["O", 0.8943, 0.4674, 0.5932], ["O", 0.7096, 0.9686, 0.4053], ["Ca", 0.901, 0.039, 0.2047], ["O", 0.0407, 0.8494, 0.0696], ["Ca", 0.5891, 0.7686, 0.4862], ["Ca", 0.9163, 0.77, 0.2042], ["Ca", 0.9909, 0.0894, 0.9165], ["Ca", 0.0234, 0.7876, 0.8898], ["O", 0.9936, 0.3906, 0.1261], ["Ca", 0.4787, 0.0243, 0.8932], ["Ca", 0.806, 0.6142, 0.5162], ["Be", 0.7612, 0.2158, 0.596], ["Ca", 0.7966, 0.4876, 0.773], ["Ca", 0.9678, 0.495, 0.2787], ["Be", 0.2525, 0.9316, 0.8566], ["Ca", 0.41, 0.5404, 0.0777], ["O", 0.6422, 0.1944, 0.5213], ["Be", 0.0358, 0.5575, 0.8116], ["Be", 0.1155, 0.9705, 0.0618], ["Be", 0.3367, 0.7378, 0.547], ["Ca", 0.2041, 0.4454, 0.8971], ["O", 0.9386, 0.6428, 0.7666], ["Ca", 0.1289, 0.2673, 0.1033], ["Ca", 0.6467, 0.0111, 0.579], ["Be", 0.5769, 0.554, 0.6567], ["O", 0.7603, 0.448, 0.9609], ["O", 0.6293, 0.5826, 0.7695], ["O", 0.193, 0.8192, 0.805], ["Ca", 0.4294, 0.736, 0.2619], ["O", 0.0187, 0.3852, 0.4315], ["Be", 0.5766, 0.9823, 0.3579], ["O", 0.0372, 0.1336, 0.7203], ["O", 0.7477, 0.3048, 0.6906], ["Be", 0.7194, 0.9286, 0.9475], ["Ca", 0.861, 0.8685, 0.4941], ["O", 0.7155, 0.8263, 0.6145], ["O", 0.3505, 0.5858, 0.8947], ["Ca", 0.128, 0.9457, 0.668], ["Ca", 0.7421, 0.1662, 0.3683], ["O", 0.4067, 0.7307, 0.4378], ["Be", 0.9609, 0.7367, 0.6804], ["Be", 0.9753, 0.2589, 0.4314], ["O", 0.6246, 0.9839, 0.0049], ["O", 0.6182, 0.5845, 0.5416], ["O", 0.5623, 0.8779, 0.2759], ["Ca", 0.4039, 0.5359, 0.5046], ["Ca", 0.3925, 0.0205, 0.2231], ["O", 0.8141, 0.096, 0.6542], ["Ca", 0.4608, 0.1743, 0.4276], ["Be", 0.8836, 0.403, 0.4808], ["Ca", 0.0744, 0.5371, 0.5655], ["O", 0.9665, 0.8593, 0.7231], ["O", 0.4488, 0.3746, 0.4147], ["O", 0.5641, 0.6464, 0.1548], ["Ca", 0.1756, 0.78, 0.1934], ["Ca", 0.4062, 0.935, 0.6515], ["Be", 0.3583, 0.8757, 0.4321], ["Ca", 0.9454, 0.5332, 0.0168], ["O", 0.0541, 0.671, 0.2969], ["O", 0.2985, 0.0204, 0.7621], ["O", 0.7826, 0.1763, 0.1959], ["Ca", 0.6224, 0.8293, 0.1079], ["Ca", 0.2664, 0.6618, 0.7339], ["O", 0.5428, 0.4481, 0.9934], ["O", 0.9992, 0.153, 0.366], ["Be", 0.7097, 0.8668, 0.3109], ["O", 0.479, 0.963, 0.4639], ["Ca", 0.1591, 0.0386, 0.2789], ["O", 0.8314, 0.6062, 0.1451], ["O", 0.0531, 0.0822, 0.1081], ["Ca", 0.1225, 0.7737, 0.4381], ["Ca", 0.4236, 0.2811, 0.0162], ["O", 0.4293, 0.7433, 0.6524], ["O", 0.7757, 0.8899, 0.2048], ["Ca", 0.2635, 0.7265, 0.9675], ["O", 0.1332, 0.5178, 0.7352], ["Ca", 0.5913, 0.7676, 0.7627], ["O", 0.3033, 0.3741, 0.1185], ["O", 0.3036, 0.162, 0.3096], ["Be", 0.2985, 0.9962, 0.0214], ["O", 0.2348, 0.9601, 0.1272], ["Ca", 0.463, 0.4612, 0.8209], ["Ca", 0.6143, 0.3821, 0.5363], ["O", 0.8188, 0.002, 0.9061], ["O", 0.3992, 0.0945, 0.0467], ["O", 0.3406, 0.3167, 0.8598], ["O", 0.9862, 0.0162, 0.5438], ["O", 0.2736, 0.8634, 0.5353], ["O", 0.9712, 0.437, 0.8505], ["Ca", 0.2166, 0.1756, 0.8182], ["Be", 0.9885, 0.3222, 0.905], ["Ca", 0.8018, 0.9169, 0.7527], ["Be", 0.9457, 0.0852, 0.6378], ["O", 0.0082, 0.931, 0.353], ["Be", 0.9996, 0.0376, 0.4246], ["O", 0.6339, 0.2494, 0.9804], ["O", 0.1687, 0.0081, 0.9354], ["Ca", 0.3082, 0.3445, 0.2951], ["O", 0.0941, 0.6138, 0.9288], ["O", 0.8867, 0.2404, 0.9083], ["Ca", 0.7034, 0.5854, 0.2717], ["Ca", 0.7283, 0.1688, 0.8335], ["Be", 0.6456, 0.38, 0.9734], ["O", 0.8054, 0.4696, 0.3905], ["O", 0.4861, 0.4562, 0.6463], ["Ca", 0.6193, 0.118, 0.1206], ["O", 0.5587, 0.1039, 0.2987], ["O", 0.7438, 0.7458, 0.374]]}, "run_times": ["r²SCAN and HSE06 on the channel's crystal in our DFT code (4 atoms): 11 s on 16 vCPUs (Intel Xeon).", "melt, quench and vibrations of the glass with PET-MAD, 6 runs (120 atoms): 2,843 to 2,996 s each on 4 vCPUs (AMD EPYC).", "r²SCAN relaxation of the glass in our DFT code, 6 runs (120 atoms): 212 to 1,113 s each on 16 vCPUs (AMD EPYC, Intel Xeon).", "levels of the glass in our DFT code, once with HSE06 and twice with dielectric-dependent PBE0, 6 runs (120 atoms): 263 to 553 s each on 16 vCPUs (AMD EPYC, Intel Xeon).", "melt and quench of the insulator on the channel with PET-MAD, 10 runs (303 atoms): 1,235 to 3,299 s each on 16 vCPUs (AMD EPYC).", "r²SCAN relaxation of the stack in our DFT code, 10 runs (393 atoms): 587 to 1,064 s each on 16 vCPUs (AMD EPYC, Intel Xeon)."]}